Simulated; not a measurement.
{"formula": "YPt3Si", "space_group": "P4mm", "property": "plasma frequency and Fermi velocity", "method": {"name": "r²SCAN", "program": "The DFT code and BoltzTraP2 26.3.1", "known_error": "In our tests on 28 metals, its plasma frequencies missed the measured ones by 13% in the median and were mostly too high, most of all in the magnets Fe and FeSn, at 1.7 and 2.6 times the measured."}, "notes": ["BoltzTraP2 interpolated the bands from 224 irreducible k-points. The sums over the Fermi surface are at 300 K, without spin–orbit coupling. The plasma frequency is Drude's, unscreened. All electrons are taken to have one mean free path λ, which isn't calculated. Correlations that make electrons heavier are left out."], "structure": {"cell": {"a": 4.02, "c": 5.466}, "sites": [["Y", "1a", 0, 0, 0], ["Pt", "1b", 0.5, 0.5, 0.153], ["Pt", "2c", 0.5, 0, 0.5071], ["Si", "1b", 0.5, 0.5, 0.7401]], "relaxed_in": "r²SCAN", "starting_structure": "a calculated one, made by putting other elements into a structure from the Materials Project or the Crystallography Open Database and relaxing it with the learned potential PET-OMat"}, "values": {"plasma_frequency_eV": 5.03, "rms_fermi_velocity_1e5_m_per_s": 6.13, "resistivity_times_mean_free_path_1e-16_ohm_m2": 13.2, "lowest_plasma_frequency_eV": 4.57, "highest_plasma_frequency_eV": 5.84, "resistivity_times_mean_free_path_along_best_axis_1e-16_ohm_m2": 10.5, "resistivity_times_mean_free_path_along_worst_axis_1e-16_ohm_m2": 15.2}, "ground_state": {"method": "r²SCAN", "program": "dft", "energy_above_hull_meV_per_atom": 0, "magnetic_order": "none"}, "notes_on_the_results": {"notes": ["The plasma frequency is 4.57 eV in the ab plane and 5.84 along c, with a root mean square of 5.03. On their own k-mesh, these sums have 0.46 states per eV and atom at the Fermi level.", "The resistivity times λ is 15.2 × 10⁻¹⁶ Ω m² in the ab plane and 10.5 along c, with a harmonic mean of 13.2."]}, "run_times": {"this_property": ["r²SCAN single point with band energies, 3 runs (5 atoms, 490 k-points): from 12 s (bands at 90 k-points) to 27 s (bands at 320 k-points) on 4 vCPUs (AMD EPYC), summing to 54 s.", "BoltzTraP2, band interpolation and Boltzmann transport, 2 runs (5 atoms, 4 bands): 7 s (90 irreducible k-points) and 7 s (224 irreducible k-points) on 4 vCPUs (AMD EPYC).", "Together these used 4.5 vCPU-minutes."]}}